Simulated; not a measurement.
{"material": "amorphous As₁₄Te₅₄S₃₂", "nominal_atomic_percent": {"As": 14.0, "S": 32.0, "Te": 54.0}, "how_its_cells_were_made": "A learned potential (a NEP) cooled 6 melts of about 100 atoms (starting temperature 1200 K) at 0.7 K/ps, under 0.3 GPa, and another, PET-MAD, annealed them. VASP, in r²SCAN+rVV10 without spin, then relaxed each glass's atoms and volume at 0 K. The melts were cooled under a load, which was chosen to bring six trial glasses near their measured densities. So fast a quench leaves more disorder than a real glass has, and the composition may really crystallise or unmix.", "cell": "Number 3 of 6. One cell's values scatter about the glass's.", "atoms_in_the_cell": {"As": 14, "S": 32, "Te": 54}, "structure": {"method": "A learned potential's quench, last relaxed in r²SCAN+rVV10 by our DFT code.", "cubic_cell_side_angstrom": 14.624, "positions_angstrom": {"As": [[3.74, 13.89, 1.18], [2.77, 10.75, 2.4], [12.29, 8.36, 7.97], [1.14, 8.03, 3.74], [0.56, 6.95, 11.89], [10.08, 7.43, 10.2], [12.81, 8.36, 1.28], [2.11, 3.71, 10.49], [12.76, 11.02, 3.53], [11.7, 6.83, 13.04], [11.69, 11.66, 6.91], [3.48, 1.26, 8.73], [7.63, 9.54, 11.49], [8.38, 3.63, 3.36]], "S": [[8.35, 9.84, 4.08], [1.06, 10.25, 12.31], [12.5, 12.51, 1.78], [5.44, 2.42, 8.82], [2.33, 1.75, 11.43], [11.35, 9.41, 2.72], [10.82, 6.61, 8.23], [11.25, 6.84, 0.64], [2.08, 10.06, 4.45], [13.85, 11.0, 6.96], [13.56, 7.5, 6.36], [11.34, 12.29, 4.76], [2.87, 7.17, 2.51], [12.48, 9.63, 14.03], [10.98, 1.65, 14.41], [2.66, 12.93, 2.96], [2.11, 3.03, 8.24], [9.23, 13.47, 12.14], [14.43, 3.99, 10.69], [1.93, 6.72, 5.47], [13.83, 6.11, 13.47], [9.66, 1.84, 2.75], [9.92, 4.53, 4.87], [5.17, 12.39, 0.49], [14.44, 9.04, 11.24], [0.68, 10.22, 1.52], [9.14, 8.69, 12.86], [8.26, 8.63, 9.49], [14.34, 5.92, 10.01], [10.66, 4.87, 12.76], [10.79, 9.59, 6.76], [8.7, 4.94, 1.58]], "Te": [[2.74, 11.96, 8.82], [6.04, 14.21, 9.89], [4.16, 3.78, 5.33], [4.67, 4.82, 8.33], [1.35, 8.08, 7.35], [11.59, 2.53, 10.13], [13.4, 4.2, 5.91], [7.29, 13.19, 7.41], [6.04, 1.48, 2.37], [5.8, 3.52, 12.26], [8.6, 13.28, 2.47], [14.27, 11.35, 14.17], [2.14, 4.55, 14.29], [12.74, 1.54, 5.48], [2.29, 7.26, 0.17], [0.52, 13.08, 6.52], [3.27, 0.4, 6.11], [8.78, 3.5, 7.31], [8.92, 1.82, 9.69], [4.75, 3.88, 0.24], [12.62, 1.42, 12.56], [13.86, 0.98, 2.7], [0.16, 13.47, 10.63], [5.65, 8.36, 0.13], [4.93, 11.63, 10.55], [4.4, 8.09, 8.03], [7.16, 0.01, 14.18], [12.32, 12.99, 11.84], [13.86, 0.14, 8.35], [10.42, 12.43, 0.47], [8.76, 2.32, 13.63], [0.51, 1.11, 0.02], [5.03, 8.2, 4.77], [7.34, 5.66, 8.29], [3.73, 8.62, 10.71], [1.94, 13.52, 13.79], [9.78, 1.0, 5.11], [10.63, 6.76, 4.22], [4.28, 12.45, 6.52], [7.09, 9.4, 6.1], [5.7, 7.24, 12.25], [6.75, 0.0, 4.8], [8.06, 9.96, 0.11], [8.98, 11.81, 10.49], [0.15, 4.71, 3.54], [9.84, 14.33, 8.06], [8.8, 5.24, 11.06], [13.01, 3.44, 1.86], [4.92, 0.89, 12.52], [6.03, 5.62, 4.3], [8.36, 7.13, 2.67], [6.74, 11.18, 2.64], [11.52, 10.6, 10.5], [3.47, 2.53, 2.93]]}}, "density": {"method": "The volume that VASP's r²SCAN+rVV10 gave after the learned potential's quench.", "known_error": "It was about 4% under the measured density in 32 chalcogenide glasses and films.", "g_per_cm3": 4.76}, "thermal_conductivity": {"method": "Calculated by the harmonic theory of Allen and Feldman, in r²SCAN+rVV10 without spin, by our plane-wave PAW DFT code. That relaxed the cell's atoms again at its volume, to 0.003 eV/Å, and found its force constants by perturbation theory, at 300 eV and Γ. They were interpolated to 4×4×4 wavevectors. The long-ranged forces of the Born charges are left out in this cell, where the filled and empty levels at that k-point, which may be a defect's, lie within 0.5 eV, and the levels there are smeared by 0.05 eV. A mode's diffusivity sums its couplings to the others by the heat flux, and we gave that sum's delta function a Gaussian's standard deviation of 0.35 meV, which is four spacings of the lower half of the modes. The modes have Bose–Einstein statistics, and the structure is frozen at every temperature. Anharmonicity, the long free paths of sound waves, any electrons' heat and a film's interfaces are left out.", "known_error": "It usually reads low, and it failed its check on changes. For about 35 chalcogenide glasses and films at room temperature, it gave a median of about 0.75 of the measured value, and 0.6 to 1.15 for eight in ten. Most bulk selenides read about 0.7, as did Ge₂Sb₂Te₅, the best-measured film, while one laboratory's films and two Te-rich glasses mostly read high. It followed the changes among bulk Ge–Ga–Se glasses, but among like tellurides it did worse than assuming none. Other temperatures are unchecked, and many such glasses soften or crystallise below 600 K.", "cautions": ["Some of these results are doubtful; see the notes after them."], "at_300_k_w_per_m_k": 0.153, "along_x_y_and_z_at_300_k_w_per_m_k": [0.145, 0.15, 0.165], "by_temperature_w_per_m_k": {"100 K": 0.143, "150 K": 0.149, "200 K": 0.151, "250 K": 0.153, "300 K": 0.153, "400 K": 0.154, "500 K": 0.154, "600 K": 0.155}, "notes_on_the_results": {"cautions": ["In this cell, some interpolated modes away from Γ are imaginary, and are left out."]}}, "run_times": ["r²SCAN+rVV10 relaxation, perturbation theory and Allen–Feldman sums in our DFT code (100 atoms): 791 s on 16 vCPUs (AMD EPYC)."]}